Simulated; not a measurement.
{"molecule": "Sn(allyl)", "what": "The cross section and rate for the ionisation of (allyl)tin by electrons, with its polarisability, in the gas", "formula": "C3H5Sn", "ligands": {"allyl": "allyl"}, "about": "Each species is calculated as one molecule in vacuum, in its lowest form found. Molecules are chosen to fill series, and some have never been made.", "series": ["The ions of M(allyl), in the gas", "The ions of SnX, in the gas"], "method": {"structure": "The lowest form found of the neutral, a doublet, from starts that the learned potential OrbMol-v2 proposed. It was relaxed in ωB97X-D3(BJ), in PySCF.", "cross_section": "The binary-encounter-Bethe (BEB) model of Kim and Rudd (Phys. Rev. A 50, 3954), a formula with no fitted constant, on the binding and kinetic energies of Hartree–Fock orbitals from PySCF 2.15.1. Those are in def2-TZVP. The level with the largest share (95%) of the orbital that ωB97X-D3(BJ)'s ion lacks is moved to ωB97M-V's vertical ionisation energy, as is any that lies above that, and the others keep Hartree–Fock's energies, which are often too deep. The rates depend strongly on those levels, so they're rougher than the peak. It's the total over all the ions that a collision gives, but leaves out excitation followed by autoionisation. Orbitals of like energies are listed together. Atoms beyond Ne have that basis uncontracted, and SBKJC core potentials, after Huo and Kim (Chem. Phys. Lett. 319, 576). Ionisation from those cores is left out.", "on_G₀W₀'s_levels": "The same sum, on ωB97X-D3(BJ)'s orbitals in that basis, with their binding energies from PySCF's G₀W₀ (density-fitted, by analytic continuation), and with no level moved. Each estimates a band of the photoelectron spectrum, without spin–orbit coupling, though beyond about 20 eV a real band often breaks up into satellites. Levels that DFT puts deeper than 40 eV only keep DFT's energies, and are marked so. A level's make-up is Löwdin's, in the free atoms' orbitals. Each spin has levels of its own, which only roughly stand for the ion's multiplets.", "dipole_and_polarisability": "ωB97M-V without its VV10 term, in PySCF, with all electrons in x2c-TZVPPall and diffuse functions. The polarisability is the electronic part alone, from the dipole in small static fields."}, "checks_against_measurements": ["On 13 measured peak cross sections of main-group molecules (etchants, CO2 and halides of Si, Ga, Ge and Sn), BEB on Hartree–Fock's levels is off by a mean of 1.54 Å² (20.6%), and it misses the limits that were set beforehand (20% in values, 50% in their differences, and 85% of those with the right sign). Its mean signed error is -9.8%, and its largest is 3.71 Å². Its differences between related molecules are 38% off, and 10 of the 11 that are clearly not zero have the right sign. On those 13, BEB on G₀W₀'s levels is off by 22.7%, and misses the limits too. On 7 more (alcohols, oxides of nitrogen and C2H2), which are too few to judge, the two are off by 12.5% and 20.6%, or 16.1% and 19.5% with a rough value for SiMe4.", "The rates, and the cross sections away from the peak, aren't checked.", "On 240 measured photoelectron bands up to 20 eV, of 50 small closed-shell molecules with no metal (matched in order), G₀W₀ is off by a mean of 0.24 eV (1.6%) and at most 1.0 eV, which passes the limit of 3% that was set beforehand. On 58 measured first bands of closed shells, many with heavy atoms, G₀W₀ is off by a mean of 0.15 eV (1.3%) and at most 0.5 eV, which passes the limit of 3% that was set beforehand. Radicals' aren't checked.", "On 16 measured polarisabilities (of hydrides, halides, three metallocenes and OsO4), ωB97M-V is off by a mean of 0.31 Å³ (3.6%), which passes the limit of 6% that was set beforehand, as do its trends. It had no case like this one, so this counts as unchecked."], "vertical_ionisation_energy_eV": {"ωB97M-V": 6.39, "PBE0-D3(BJ)": 6.44, "r²SCAN-D4": 6.53, "B2GP-PLYP-D3(BJ)": 6.37, "CCSD(T)": 6.43}, "Hartree–Fock_orbitals_[binding_eV,kinetic_eV,electrons]": [[6.6, 9.5, 1, "moved to the ionisation energy"], [8.6, 23.0, 2], [9.5, 15.2, 1], [10.2, 18.4, 1], [14.3, 28.7, 2], [14.9, 32.3, 2], [15.3, 19.8, 1], [16.1, 16.1, 1], [16.5, 31.7, 2], [18.2, 26.8, 2], [21.2, 32.3, 2], [25.3, 37.8, 2], [30.1, 38.0, 2], [306.1, 435.9, 6]], "BEB_cross_section_Å²": {"8 eV": 0.61, "10 eV": 1.64, "12 eV": 2.96, "15 eV": 4.56, "20 eV": 7.13, "30 eV": 10.4, "50 eV": 12.4, "70 eV": 12.3, "100 eV": 11.4, "200 eV": 8.54, "500 eV": 4.79, "1000 eV": 2.85}, "its_peak": {"eV": 58, "Å²": 12.5}, "BEB_rate_coefficient_for_Maxwellian_electrons_m³_per_s": {"kT = 2 eV": {"value": 1.9e-15, "with_the_methods'_highest_and_lowest_ionisation_energies": [1.7e-15, 1.9e-15]}, "kT = 3 eV": {"value": 8.4e-15, "with_the_methods'_highest_and_lowest_ionisation_energies": [7.9e-15, 8.4e-15]}, "kT = 5 eV": {"value": 3.3e-14, "with_the_methods'_highest_and_lowest_ionisation_energies": [3.2e-14, 3.4e-14]}, "kT = 10 eV": {"value": 1.2e-13, "with_the_methods'_highest_and_lowest_ionisation_energies": [1.2e-13, 1.2e-13]}}, "on_G₀W₀'s_levels": {"G₀W₀_levels_[binding_eV,kinetic_eV,electrons,make-up]": [[6.5, 10.3, 1, "90% Sn 5p"], [8.6, 24.1, 2, "76% C 2p, 21% Sn 5p"], [9.7, 18.0, 1, "49% Sn 5s, 31% C 2p"], [10.1, 20.0, 1, "41% Sn 5s, 40% C 2p"], [13.2, 29.9, 2, "52% C 2p, 40% H 1s"], [13.6, 33.2, 2, "67% C 2p, 31% H 1s"], [14.1, 18.2, 1, "59% C 2p, 33% Sn 5s"], [14.5, 17.4, 1, "52% C 2p, 40% Sn 5s"], [15.0, 31.9, 2, "70% C 2p, 24% H 1s"], [16.5, 26.5, 2, "64% C 2p, 26% H 1s"], [18.8, 32.7, 2, "37% C 2p, 32% H 1s"], [21.9, 38.7, 2, "48% C 2s, 25% C 2p"], [25.5, 38.4, 2, "65% C 2s"], [280.0, 435.5, 6, "99% C 1s", "DFT's"]], "BEB_cross_section_Å²": {"8 eV": 0.543, "10 eV": 1.51, "12 eV": 2.77, "15 eV": 4.54, "20 eV": 7.5, "30 eV": 11.1, "50 eV": 13.3, "70 eV": 13.3, "100 eV": 12.3, "200 eV": 9.17, "500 eV": 5.14, "1000 eV": 3.06}, "its_peak": {"eV": 58, "Å²": 13.4}, "BEB_rate_coefficient_for_Maxwellian_electrons_m³_per_s": {"kT = 2 eV": 1.7e-15, "kT = 3 eV": 8.1e-15, "kT = 5 eV": 3.4e-14, "kT = 10 eV": 1.3e-13}, "agreement": "Its first level, at 6.46 eV, is 1% above ωB97M-V's vertical ionisation energy. Its peak is 8% above that on Hartree–Fock's levels, and its rate at kT = 3 eV is 3% below theirs."}, "in_ωB97M-V": {"dipole_moment_D": 0.7, "mean_polarisability_Å³": 13.3}, "atoms_in_ωB97X-D3(BJ)_Å": "Sn 0.000 0.000 0.000; C 0.209 2.393 -0.302; C 1.502 1.859 -0.143; C 2.028 0.871 -0.996; H -0.208 2.485 -1.300; H -0.178 3.076 0.443; H 1.992 2.007 0.817; H 2.987 0.427 -0.765; H 1.733 0.861 -2.041", "run_times": ["ωB97X-D3(BJ) relaxations of a neutral species, with its vibrations, and its single points in four functionals and with spin–orbit coupling, and its ions at that structure, its Hartree–Fock orbitals and its dipole in small fields, in PySCF (9 atoms): 530 s on 4 vCPUs (AMD EPYC).", "ωB97X-D3(BJ) single points of a neutral and its cation, with the neutral's Hartree–Fock orbitals and G0W0 levels, in PySCF (9 atoms): 39 s on 4 vCPUs (Intel Xeon)."]}